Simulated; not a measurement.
{"formula": "LaAg4Zn8", "space_group": "I4/mmm", "property": "relaxed structure and formation energy", "method": {"name": "r²SCAN", "program": "dft", "known_error": "On alloys and other crystals with few anions or none in our tests, it missed measured formation enthalpies by 0.05 eV per atom and volumes by 1.5% on average. Its competing phases and elements may have used any of our builds. Put on one zero, their energies agreed within 0.13 meV per atom in nine of ten, but about one magnetic run in fifty ended in another state."}, "notes": ["A learned potential took the relaxation's first steps, and DFT finished it. No distortion of lower symmetry was looked for, except any that an order of spins or orbitals brings, so the crystal may be unstable against one.", "The hull is built from a list of measured and predicted phases of these elements, in the same method. Most of those were relaxed by a learned potential and then loosely by DFT, which in a few left the potential's cell as it was.", "In our tests the cohesive energies of 22 transition metals missed by 0.4 eV per atom on average, and a compound carries its elements' errors in proportion.", "The states at the Fermi level are averaged over about 0.1 eV.", "A label such as Zn1 counts that element's sites, in the structure's order.", "The formation energy is relative to double hcp La, fcc Ag and hcp Zn.", "Our list of phases has no other structure of this formula, so none was compared."], "structure": {"cell": {"a": 9.116, "c": 5.404}, "sites": [["La", "2a", 0, 0, 0], ["Ag", "8f", 0.25, 0.25, 0.25], ["Zn", "8i", 0.3592, 0, 0], ["Zn", "8j", 0.2762, 0.5, 0]], "relaxed_in": "r²SCAN", "before_relaxation": {"source": "a calculated one from the Alexandria database", "space_group": "I4/mmm", "cell": {"a": 9.291, "c": 5.384}, "sites": [["La", "2a", 0, 0, 0], ["Ag", "8f", 0.25, 0.25, 0.25], ["Zn", "8i", 0.3565, 0, 0], ["Zn", "8j", 0.2828, 0.5, 0]]}}, "values": {"formation_energy_eV_per_atom": -0.114, "energy_above_hull_meV_per_atom": 98, "cohesive_energy_eV_per_atom": 2.2, "band_gap_eV": 0.0, "states_at_fermi_level_per_eV_per_atom": 0.49, "unenhanced_sommerfeld_coefficient_mJ_per_K2_per_mol_of_atoms": 1.16, "density_g_per_cm3": 8.09, "volume_Å3_per_atom": 17.27, "magnetic_order": "none", "dimensions_of_bonding": 3, "is_polar": false, "nearest_neighbours_Å": {"Zn–Zn": 2.57, "Ag–Zn": 2.66, "La–Zn": 3.27}, "neighbours": {"La": "12 Zn (4 at 3.27 and 8 at 3.39 Å) and 8 Ag at 3.49 Å", "Ag": "8 Zn (4 at 2.66 and 4 at 2.83 Å), 2 Ag at 2.70 Å and 2 La at 3.49 Å [icosahedron]", "Zn1": "9 Zn at 2.57 to 3.25 Å, 4 Ag at 2.83 Å and 1 La at 3.27 Å", "Zn2": "4 Ag at 2.66 Å, 6 Zn (2 at 2.83, 2 at 2.89 and 2 at 2.97 Å) and 2 La at 3.39 Å [distorted icosahedron]"}, "lowest_mixture_of_other_formulas": [{"formula": "La2Ag2Zn15", "space_group": "R-3m", "share_of_atoms": 0.626, "formation_energy_eV_per_atom": -0.282, "structure_is_from": "Alexandria"}, {"formula": "Ag", "share_of_atoms": 0.242}, {"formula": "LaZn11", "space_group": "I4_1/amd", "share_of_atoms": 0.132, "formation_energy_eV_per_atom": -0.268, "structure_is_from": "the Materials Project"}], "energy_above_that_mixture_meV_per_atom": 98}, "notes_on_the_results": {"notes": ["No lower state came from starting with parallel spins."]}, "run_times": {"relaxation_and_ground_state": ["The learned potential PET-MAD, first guess at the structure, which DFT may not use (13 atoms): 8 s on 4 vCPUs (AMD EPYC).", "r²SCAN single point, 5 runs (13 atoms): from 21 s (160 k-points, light settings) to 39 s (160 k-points, spin-polarised, light settings) on 4 vCPUs (Intel Xeon), summing to 2.6 min.", "r²SCAN relaxation, 2 runs (13 atoms, 6 steps): 7 s (160 k-points) and 23 s (384 k-points) on 16 vCPUs.", "r²SCAN single point with band energies (13 atoms, 180 k-points, bands at 140 k-points): 35 s on 16 vCPUs (Intel Xeon).", "Together these used 28 vCPU-minutes."]}}